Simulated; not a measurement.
{"formula": "YbAl2Cl8", "space_group": "I4_1/acd", "property": "Bader charges", "method": {"name": "r²SCAN+rVV10, with Bader's analysis of the density", "program": "our DFT code", "known_error": "In our tests on over 100 crystals, our DFT code's and VASP's mean charges of an element differed by 0.01 e in the median, and by about 0.3 e at most, in perchlorates, where our DFT code's match a calculation with all the electrons."}, "notes": ["A Bader charge is not an oxidation state: in a salt it's usually smaller, and in an alloy it also counts how the atoms share the space.", "Our own script averages the atoms' charges, and gives any maximum of the density on a bond between two like atoms of a non-metal or metalloid to those atoms.", "The values leave out spin–orbit coupling.", "The remaining notes are on the crystal's structure and ground state.", "A real form can lie above another if it is made at high pressure or temperature. DFT can also misrank two forms, as r²SCAN puts rutile above anatase, and hcp Co above bcc.", "r²SCAN binds trivalent Yb too weakly, by about 0.6 eV for each Yb atom beyond its usual error, and divalent YbCl₂ by 0.4, in our tests against measurement.", "r²SCAN puts ytterbium's filled 4f states too high, so the real gap may be much wider than r²SCAN's.", "With spin–orbit coupling a gap in r²SCAN+rVV10 is usually too narrow, so it needn't be nearer the real one than the gap without."], "caution": "The crystal's structure or ground state is in some doubt; see the notes after the results.", "values": {"mean_charges_e": {"Yb": 1.62, "Al": 2.46, "Cl": -0.82}, "mean_basin_volumes_Å3": {"Yb": 16.6, "Al": 4.5, "Cl": 33.9}}, "structure": {"origin_choice": 2, "cell": {"a": 11.254, "c": 19.434}, "sites": [["Yb", "8a", 0, 0.25, 0.375], ["Al", "16e", 0.0243, 0, 0.25], ["Cl", "32g", 0.0873, 0.0281, 0.8385], ["Cl", "32g", 0.0906, 0.1231, 0.0055]], "relaxed_in": "r²SCAN+rVV10", "starting_structure": "a calculated one from the Materials Project"}, "ground_state": {"method": "r²SCAN+rVV10", "program": "our DFT code", "energy_above_hull_meV_per_atom": 28, "magnetic_order": "none"}, "notes_on_the_results": {"notes": ["The basins leave out 3% of the cell, where the density is under 0.001 electrons per bohr³.", "The remaining notes are on the crystal's structure and ground state.", "Another structure of this formula, one built by analogy with a form of EuAl₂Cl₈, in space group P2/c, lies 9 meV per atom below the crystal.", "The ground state's band edges weren't searched for again with spin–orbit coupling, so its gap with that may be too wide."]}, "run_times": {"this_property": ["Our DFT code, r²SCAN+rVV10 single point with Bader charges (44 atoms, 32 k-points): 42 s on 16 vCPUs (AMD EPYC)."]}}